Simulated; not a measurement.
{"formula": "Ba3SeS2", "space_group": "Immm", "property": "electric field gradients and quadrupole couplings", "method": {"name": "r²SCAN+rVV10", "program": "dft", "known_error": "In our tests on 74 crystals, 83 quadrupole couplings of various elements lay typically 10% from the measured ones, and within 25% four times in five, though small ones can be far off."}, "notes": ["The gradients are for atoms at rest. Vzz is the tensor's principal value of largest size. A coupling is the size of eQVzz/h, for the isotope's tabulated quadrupole moment Q (Stone, IAEA, INDC(NDS)-0833, 2021). A site's number counts its element's sites in the structure's order.", "The remaining notes are on the crystal's structure and ground state.", "The gap in r²SCAN+rVV10 is typically 20 to 30% too narrow, by our tests."], "caution": "Some of these results are doubtful; see the notes after them.", "structure": {"cell": {"a": 4.568, "b": 6.471, "c": 13.714}, "sites": [["Ba", "2a", 0, 0, 0], ["Ba", "4i", 0, 0, 0.328], ["Se", "2d", 0.5, 0, 0.5], ["S", "4j", 0.5, 0, 0.166]], "relaxed_in": "r²SCAN+rVV10", "starting_structure": "a calculated one from the Alexandria database"}, "values": {"sites": {"Ba1": {"Vzz_1e21_V_per_m2": -1.6, "asymmetry": 0.37, "isotope": "137Ba", "quadrupole_coupling_size_MHz": 9.12, "highest_NQR_line_MHz": 4.66}, "Ba2": {"Vzz_1e21_V_per_m2": 1.11, "asymmetry": 0.13, "isotope": "137Ba", "quadrupole_coupling_size_MHz": 6.34, "highest_NQR_line_MHz": 3.18}, "Se": {"Vzz_1e21_V_per_m2": -0.92, "asymmetry": 0.97}, "S": {"Vzz_1e21_V_per_m2": 0.29, "asymmetry": 0.55, "Vzz_axis": "along b (towards a neighbouring Ba)", "isotope": "33S", "quadrupole_coupling_size_MHz": 0.489, "highest_NQR_line_MHz": 0.257}}}, "ground_state": {"method": "r²SCAN+rVV10", "program": "dft", "energy_above_hull_meV_per_atom": 6, "magnetic_order": "none"}, "notes_on_the_results": {"notes": ["By Löwdin's projections, S's p orbital along the axis of Vzz holds 1.62 electrons, and the two across it 1.62 each on average. These counts move charge from anions to cations, so they compare only between sites with like neighbours, and to about 0.03 electron. In our tests an imbalance of under 0.2 electron followed the gradient poorly.", "Where the asymmetry is near 1, Vzz's sign and axis say little."]}, "run_times": {"this_property": ["r²SCAN+rVV10 single point with electric field gradients (6 atoms, 192 k-points): 15 s on 4 vCPUs (AMD EPYC).", "r²SCAN+rVV10 single point (6 atoms, 192 k-points): 16 s on 4 vCPUs (AMD EPYC).", "Together these used 2.1 vCPU-minutes."]}}